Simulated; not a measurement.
{"formula": "Ba3ZnRuIrO9", "space_group": "P-3m1", "property": "Mössbauer parameters", "of": {"nucleus": "99Ru"}, "method": {"name": "r²SCAN", "program": "dft", "known_error": "In our tests its isomer shifts missed 11 measured ones by 0.06 mm/s on average, of a range of 1.9."}, "notes": ["The parameters are for atoms at rest. Velocities are for the γ ray of 89.4 keV. The coupling is eQVzz, for the excited level's tabulated quadrupole moment Q of +231 mb (Stone, IAEA, INDC(NDS)-0833, 2021).", "The hyperfine field rests on the calculated magnetic order, leaves out its orbital and dipolar parts, which can be as large, and isn't given as a value. In our tests on two oxides, with parallel spins, it was 0.9 and 2.9 times the measured one.", "The isomer shift is against Ru metal, from the density at the nucleus by a straight line that is fitted to the measured shifts of 11 sites. Four of those are complex ions, which we calculated in salts of our own choice. We haven't compared this nucleus's calculated couplings with measured ones.", "Spin–orbit coupling is left out, which can move the gradients at and beside Ir. In our tests it moved some heavy elements' by next to nothing, and Bi's in Bi₂Se₃ by over half.", "The gradients are those of the magnetic state, whose order, uneven filling of the orbitals or slight distortion can give a site a gradient or an asymmetry that the structure's symmetry forbids.", "The gradient at Ru depends on how its open d shell is filled, which spin–orbit coupling, left out here, can change. In our tests on four salts of Fe with nearly degenerate d orbitals, the splittings were mostly 1.6 to 3 times too large.", "The remaining notes are on the crystal's structure and ground state.", "The ground state's band edges weren't searched for again with spin–orbit coupling, so its gap with that may be too wide. The ground state's two gaps alone don't show whether spin–orbit coupling has inverted the bands.", "The magnetic orders were compared without spin–orbit coupling, which is strong on Ru and Ir, and can change which is lowest.", "r²SCAN can choose the wrong magnetic order, or give one to a crystal that really has none."], "caution": "The crystal's structure or ground state is in some doubt; see the notes after the results.", "structure": {"cell": {"a": 5.78, "c": 14.242}, "sites": [["Ba", "2c", 0, 0, 0.2488], ["Ba", "2d", "1/3", "2/3", 0.0877], ["Ba", "2d", "1/3", "2/3", 0.4108], ["Zn", "1a", 0, 0, 0], ["Zn", "1b", 0, 0, 0.5], ["Ru", "2d", "1/3", "2/3", 0.6533], ["Ir", "2d", "1/3", "2/3", 0.8443], ["O", "6i", 0.1716, 0.8284, 0.5835], ["O", "6i", 0.1706, 0.8294, 0.9171], ["O", "6i", 0.484, 0.516, 0.7496]], "relaxed_in": "r²SCAN", "starting_structure": "a calculated one from the Materials Project"}, "values": {"sites": {"Ru": {"isomer_shift_mm_per_s": 0.0, "quadrupole_coupling_mm_per_s": -0.06, "Vzz_1e21_V_per_m2": -0.73, "asymmetry": 0.45, "Vzz_axis": "at 33° to its shortest bond (to O)", "contact_hyperfine_field_T": null}}}, "ground_state": {"method": "r²SCAN", "program": "dft", "energy_above_hull_meV_per_atom": 5, "magnetic_order": "antiferromagnetic"}, "notes_on_the_results": {"notes": ["At Ru the calculation gives a contact hyperfine field of size 46.9 T.", "By Löwdin's projections, Ru's d orbitals hold 6.06 electrons, and dxy + dx²−y² − (dxz + dyz)/2 − dz² is 0.00, with z along the axis of Vzz. These counts move charge from anions to cations, so they compare only between sites with like neighbours, and to about 0.03 electron. A positive imbalance makes Vzz more positive, but uneven p orbitals, which aren't counted, often outweigh it.", "The remaining notes are on the crystal's structure and ground state.", "In its magnetic order, a distortion strains the crystal by up to 0.3% and shifts atoms by up to 0.02 Å, which is averaged out in the structure that is given.", "Without a U, the gap in r²SCAN of a compound with moments on an open d shell can be several times too narrow."]}, "run_times": {"this_property": ["r²SCAN single point with electric field gradients (60 atoms, 64 k-points, spin-polarised): 2.6 min on 16 vCPUs (AMD EPYC).", "r²SCAN single point (60 atoms, 64 k-points, spin-polarised): 3.8 min on 16 vCPUs (AMD EPYC).", "Together these used 1.7 vCPU-hours."]}}